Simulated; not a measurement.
{"step": "CH2C(C)C(CH2)O* → CH2CO* + CH2CC*", "face": "Ru(10-11)", "about": "Part of a network of reactions for the thermal atomic layer deposition of Ru on itself. The slab was cut from the crystal at rev-vdW-DF2's lattice (a = 2.711, c = 4.276 Å), and is 6.5 Å thick, with its lowest 50% of atoms held. In rev-vdW-DF2 its surface energy is 10% above that of the lowest face that was tried, (0001). In rev-vdW-DF2's tests of this slab with Cl, CO and an adatom, a finer k-mesh than the energies' moved an energy of adsorption by up to 0.02 eV (1.0%), a wider cell (where the site was the same) by 0.008 eV (0.4%), and more held layers by 0.09 eV (4.8%), where the percentages are of those energies' mean size.", "method": "Plane-wave PAW DFT in our DFT code. rev-vdW-DF2 made the structures and vibrations, from starts that learned potentials proposed, and r²SCAN+rVV10, optB88-vdW and RPBE are single points on those structures. optB88-vdW is close kin to rev-vdW-DF2, so their agreement shows little, and RPBE has no dispersion, so it binds large fragments too weakly. A star marks what is adsorbed. Each fragment is alone in its cell on a clean face, where a film that grows is crowded and rough. Energies are electronic, with no zero-point energy unless they say so. The slab is Ru56, with its lowest 28 atoms held, in a cell of 0.93 nm² by 22.5 Å, with a dipole correction. Its k-mesh is 2×2 shifted for structures and 3×3 for energies, which are extrapolated from a Gaussian smearing of 0.2 eV. Each energy had a search for lower electronic states. rev-vdW-DF2's also tested for a magnet, and the other methods have spin only where it found one. Wavenumbers are with the slab held still, so by the reduced mass the stretch of a bond to one of its atoms is too low, by up to about half where that atom is much the lighter. Reactants and products are each at their lowest found, and apart, from runs that aren't among those timed here. Atoms count as bonded within 1.22 times the sum of their covalent radii plus 0.1 Å, and hollows of different stacking aren't told apart.", "search": "The learned potential PET-MAD began 18 scans and 40 guesses with the bonds half made, and refined the lowest, which it also tried at 24 other places. Another learned potential climbed from 32 copies of the lowest tops. DFT tried 2 of the lowest paths, and a lower one may exist. Moves between sites and conformers are taken to be faster than the step. One calculator jumped between all these structures, which is the likely cause of any warning on its trajectory's energy.", "known_errors": ["Against 15 barriers of small molecules on Ru, Rh, Ir and NiAl, derived from measurements (three are those of functionals that match molecular beams, one of them RPBE), the mean absolute error was 0.41 eV (46% of the mean size) in rev-vdW-DF2, 0.50 (55%) in r²SCAN+rVV10, 0.35 (39%) in optB88-vdW and 0.16 (18%) in RPBE. On average rev-vdW-DF2 put the 7 from the gas 0.56 eV (77%) too low, the 5 splittings on the surface 0.29 eV (31%) too low and the 3 recombinations 0.28 eV (22%) too high. In rev-vdW-DF2, 29 differences between them of over 0.2 eV (0.87 on average) were 58% off, and 86% had the right sign. So rev-vdW-DF2 missed our pass mark (0.2 eV and 25%, with differences under 50% off and 85% right in sign). RPBE met it. Trends between faces are barely tested. No measured case had a halogen, a precursor or a large ligand, or was on Mo or a silicide.", "A random 162 steps were searched again on PET-MAD alone, about three times as hard and from another seed. In rev-vdW-DF2 its top was over 0.1 eV lower (about 14% of a typical barrier) in 24, and that much higher in 11. Only 10 of the lower ones were converged saddles that lead to the products, and those were at most 0.5 eV lower.", "As a test of the program alone, VASP made r²SCAN+rVV10 single points on the same structures for 1099 steps of smaller fragments without spin. Its barriers differed from our DFT code's by a mean 0.004 eV (0.6% of their mean size), and by at most 0.03."], "outcome": "The top is a saddle that was converged on DFT's forces, with a negative curvature along its mode. DFT relaxations from its two sides gave the structures before and after it. Those could stop at 0.05 eV/Å, so either may be a shelf and no true minimum.", "top_above_the_reactants_eV": {"rev-vdW-DF2": 0.7, "r²SCAN+rVV10": 0.72, "optB88-vdW": 0.67, "RPBE": 0.49, "range": "0.23 eV, 36% of their mean size (0.05 eV without RPBE)"}, "reaction_energy_eV": {"rev-vdW-DF2": -0.21, "r²SCAN+rVV10": -0.28, "optB88-vdW": -0.24, "RPBE": -0.37, "range": "0.16 eV, 58% of their mean size (0.07 eV without RPBE)", "signs": "agree"}, "rates": {"about": "By transition-state theory, at kT/h over the highest in free energy of the top and the two sides, with no tunnelling, diffusion or count of equivalent paths. Where two fragments meet, a constant is per site, and is to be multiplied by both coverages. The adsorbate's atoms vibrate harmonically on a rigid slab, with imaginary modes and those under 50 cm⁻¹ raised to that, which understates the entropy of what is loosely bound.", "°C": [200, 300, 400], "forward": {"rev-vdW-DF2_zero_point_change_to_the_top_eV": -0.06, "rev-vdW-DF2_prefactor_over_the_top_at_300_°C_per_s": "2.3e+13", "log10_rate_constant_per_s": {"rev-vdW-DF2": [6.5, 7.8, 8.7], "r²SCAN+rVV10": [6.2, 7.6, 8.5], "optB88-vdW": [6.7, 8.0, 8.8], "RPBE": [8.7, 9.6, 10.2], "range": [2.5, 2.0, 1.7], "range_without_RPBE": [0.5, 0.4, 0.3]}}, "backward": {"rev-vdW-DF2_zero_point_change_to_the_top_eV": -0.04, "rev-vdW-DF2_prefactor_over_the_top_at_300_°C_per_s": "9.7e+12", "log10_rate_constant_per_s": {"rev-vdW-DF2": [3.7, 5.4, 6.6], "r²SCAN+rVV10": [2.7, 4.5, 5.8], "optB88-vdW": [3.6, 5.3, 6.4], "RPBE": [4.2, 5.8, 6.9], "range": [1.5, 1.3, 1.1], "range_without_RPBE": [1.0, 0.9, 0.8]}}}, "in_rev-vdW-DF2": {"apart": {"CH2C(C)C(CH2)O*": "C to 4 Ru; C to 1 Ru (×4); O to 2 Ru", "CH2CO*": "C to 1 Ru; C to 2 Ru; O to 2 Ru", "CH2CC*": "C to 4 Ru; C to 2 Ru; C to 1 Ru"}, "along_the_path": {"before": {"eV_against_the_top_on_the_structures_mesh": -0.59, "parting_C2–C6_Å": 1.49, "bonded": "C to 4 Ru; C to 2 Ru; C to 1 Ru (×3); O to 1 Ru"}, "top": {"eV_against_the_top_on_the_structures_mesh": 0.0, "parting_C2–C6_Å": 1.92, "bonded": "C to 4 Ru; C to 2 Ru (×2); C to 1 Ru (×2); O to 1 Ru"}, "after": {"eV_against_the_top_on_the_structures_mesh": -0.42, "parting_C2–C6_Å": 2.61, "bonded": "C to 4 Ru; C to 2 Ru; C to 1 Ru (×2); C to 3 Ru; O to 1 Ru"}}, "at_the_top": {"bonds_to_the_slab_Å": {"C1–Ru(s)": [2.03, 2.04, 2.29, 2.38], "C2–Ru(s)": [2.18, 2.22], "C3–Ru(s)": [2.22], "C6–Ru(s)": [2.12, 2.53], "C7–Ru(s)": [2.22], "O10–Ru(s)": [2.08]}, "own_bonds_Å": {"C1–C2": 1.41, "C2–C3": 1.43, "C2–C6": 1.92, "C6–C7": 1.44, "C6–O10": 1.3}, "bader_charge_e": -1.24, "bader_charges_e": {"C1": -0.48, "C2": -0.21, "C3": -0.11, "C6": 0.57, "C7": -0.16, "O10": -1.04}, "work_function_eV": {"clean": 5.2, "with_it": 4.8}, "d_band_centre_of_the_bonded_atoms_when_clean_eV": -1.38, "largest_move_of_a_slab_atom_Å": 0.14, "wavenumbers_cm-1": "424i 115 168 215 254 298 312 345 349 373 448 494 522 573 633 653 868 871 937 987 1017 1054 1304 1341 1386 1407 2965 3010 3040 3087", "structure_Å": "C1 0.00 0.00 0.91; C2 0.22 1.21 1.58; C3 -0.77 2.03 2.21; H4 -0.49 3.04 2.53; H5 -1.50 1.54 2.86; C6 2.10 1.62 1.69; C7 2.49 2.95 2.07; H8 1.68 3.67 2.24; H9 3.31 3.04 2.79; O10 2.78 0.55 1.99; Ru(s) 1.30 1.60 -0.27; Ru(s) 1.24 -1.16 -0.24; Ru(s) -1.42 -1.18 0.07; Ru(s) -1.39 1.64 0.12; Ru(s) 3.47 3.02 0.08; Ru(s) 3.55 0.20 0.09"}}, "run_times": ["a search for a fragment's poses with the learned potential PET-MAD (66 atoms): 375 s on 16 vCPUs (AMD EPYC).", "a search for a step's saddles with the learned potential PET-MAD (66 atoms): 511 s on 16 vCPUs (Intel Xeon).", "rev-vdW-DF2 search for a saddle and its ends in our DFT code, with the learned potential PET-MAD choosing the steps (66 atoms): 367 s on 16 vCPUs (AMD EPYC).", "rev-vdW-DF2 relaxation of a slab in our DFT code (56 atoms): 27 s on 16 vCPUs (AMD EPYC).", "rev-vdW-DF2 single point on a slab in our DFT code, with a search for lower electronic states, 3 runs (56 to 66 atoms): 19 to 834 s each on 16 vCPUs (AMD EPYC, Intel Xeon).", "r²SCAN+rVV10 single point on a slab in our DFT code, with a search for lower electronic states, 2 runs (56 to 66 atoms): 134 to 139 s each on 16 vCPUs (AMD EPYC).", "optB88-vdW single point on a slab in our DFT code, with a search for lower electronic states, 2 runs (56 to 66 atoms): 45 to 87 s each on 16 vCPUs (AMD EPYC, Intel Xeon).", "RPBE single point on a slab in our DFT code, with a search for lower electronic states, 2 runs (56 to 66 atoms): 65 to 70 s each on 16 vCPUs (Intel Xeon).", "searches for saddles and their ends with a learned potential, and not DFT (66 atoms): 14 s on one shared H100.", "rev-vdW-DF2 force constants of an adsorbate by finite differences in our DFT code, 2 runs (66 atoms): 346 to 356 s each on 16 vCPUs (AMD EPYC)."]}